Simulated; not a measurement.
{"formula": "C16H10N4O4", "space_group": "P-1", "property": "relaxed structure and formation energy", "method": {"name": "r²SCAN+rVV10", "program": "dft", "known_error": "On molecular and organic crystals with hydrogen in our tests, none with a Hubbard U, it put 14 formation energies 0.1 eV per atom below their measured enthalpies, and made volumes 5% too small, on average. Its competing phases and elements may have used any of our builds. Put on one zero, their energies agreed within 0.13 meV per atom in nine of ten, but about one magnetic run in fifty ended in another state."}, "notes": ["The hull is built from a list of measured and predicted phases of these elements, in the same method. Most of those were relaxed by a learned potential and then loosely by DFT, which in a few left the potential's cell as it was.", "The formation energy leaves out zero-point energy, which matters with so much hydrogen.", "The cohesive energy is relative to free atoms, and not to free molecules.", "An organic compound can lie far above the hull and still keep, since its bonds change only over high barriers.", "The groups are judged by their atoms' distances, and leave out bonds to metals.", "A label such as C1 counts that element's sites, in the structure's order.", "The formation energy is relative to graphite, H₂ molecules, O₂ molecules and N₂ molecules.", "Our list of phases has no other structure of this formula, so none was compared.", "In a crystal of molecules, the gap in r²SCAN+rVV10 was typically 35 to 45% narrower than by G₀W₀ in our tests."], "values": {"formation_energy_eV_per_atom": -0.12, "energy_above_hull_meV_per_atom": 319, "cohesive_energy_eV_per_atom": 5.33, "band_gap_eV": 3.3, "gap_is_direct": true, "least_direct_gap_eV": 3.3, "density_g_per_cm3": 1.49, "volume_Å3_per_atom": 10.57, "magnetic_order": "none", "covalent_groups_of_non_metals_per_formula_unit": {"C16H10N4O4": 1}, "dimensions_of_bonding": 0, "is_polar": false, "nearest_neighbours_Å": {"C–H": 1.08, "C–N": 1.15, "C–O": 1.21, "C–C": 1.38}, "neighbours": {"C1 and C12": "3 H at 1.08 to 1.09 Å and 1 O at 1.44 to 1.45 Å", "C2 and C3": "2 O at 1.21 to 1.33 Å (125° apart) and 1 C at 1.49 Å", "C4, C7, C11 and C14": "1 H at 1.08 Å and 2 C at 1.38 to 1.39 Å (C–C–C 117 to 119°)", "C5 and C6": "3 C at 1.39 to 1.49 Å", "C8, C9, C13 and C16": "1 N at 1.33 to 1.34 Å and 2 C at 1.39 to 1.48 Å", "C10 and C15": "1 N at 1.15 to 1.16 Å and 1 C at 1.43 to 1.44 Å (N–C–C 178 to 179°)", "H1, H2, H3, H4, H5, H6, H7, H8, H9 and H10": "1 C at 1.08 to 1.09 Å", "O1 and O2": "1 C at 1.21 Å", "O3 and O4": "2 C at 1.33 to 1.45 Å (115° apart)", "N1 and N4": "2 C at 1.33 to 1.34 Å (118° apart)", "N2 and N3": "1 C at 1.15 to 1.16 Å"}, "lowest_mixture_of_other_formulas": [{"formula": "C", "share_of_atoms": 0.419}, {"formula": "NH4CH2O2N", "space_group": "Ibam", "share_of_atoms": 0.404, "formation_energy_eV_per_atom": -0.731, "structure_is_from": "the Materials Project"}, {"formula": "NH4HCO3", "space_group": "Pccn", "share_of_atoms": 0.147, "formation_energy_eV_per_atom": -0.965, "structure_is_from": "the Materials Project"}, {"formula": "N2", "space_group": "P4_2/mnm", "share_of_atoms": 0.029, "formation_energy_eV_per_atom": -0.047, "structure_is_from": "the Materials Project"}], "energy_above_that_mixture_meV_per_atom": 319}, "structure": {"cell": {"a": 7.864, "b": 9.942, "c": 10.54, "alpha": 108.08, "beta": 106.39, "gamma": 100.33}, "sites": [["C", "2i", 0.0148, 0.2859, 0.4235], ["C", "2i", 0.0796, 0.834, 0.824], ["C", "2i", 0.1882, 0.8973, 0.3293], ["C", "2i", 0.2078, 0.6386, 0.2336], ["C", "2i", 0.2138, 0.7736, 0.2197], ["C", "2i", 0.2214, 0.9543, 0.9554], ["C", "2i", 0.2203, 0.5229, 0.1254], ["C", "2i", 0.24, 0.5497, 0.0075], ["C", "2i", 0.2379, 0.7899, 0.0975], ["C", "2i", 0.2599, 0.4366, 0.8937], ["C", "2i", 0.29, 0.0921, 0.9531], ["C", "2i", 0.2938, 0.0479, 0.5726], ["C", "2i", 0.277, 0.9367, 0.0866], ["C", "2i", 0.4037, 0.208, 0.0801], ["C", "2i", 0.4457, 0.7015, 0.6596], ["C", "2i", 0.4434, 0.1808, 0.2055], ["H", "2i", 0.0371, 0.7242, 0.4937], ["H", "2i", 0.034, 0.397, 0.4235], ["H", "2i", 0.145, 0.2588, 0.4368], ["H", "2i", 0.1548, 0.0355, 0.5754], ["H", "2i", 0.1949, 0.6232, 0.3283], ["H", "2i", 0.2121, 0.4156, 0.1322], ["H", "2i", 0.2491, 0.109, 0.8536], ["H", "2i", 0.3413, 0.1475, 0.5541], ["H", "2i", 0.3893, 0.0495, 0.6704], ["H", "2i", 0.4603, 0.3169, 0.0834], ["O", "2i", 0.0634, 0.2373, 0.177], ["O", "2i", 0.0776, 0.9637, 0.3004], ["O", "2i", 0.1254, 0.8195, 0.7096], ["O", "2i", 0.2973, 0.921, 0.4606], ["N", "2i", 0.2495, 0.6795, 0.993], ["N", "2i", 0.2816, 0.3467, 0.8043], ["N", "2i", 0.3557, 0.6054, 0.5519], ["N", "2i", 0.3848, 0.0479, 0.209]], "relaxed_in": "r²SCAN+rVV10", "before_relaxation": {"source": "a measured one from the Crystallography Open Database", "space_group": "P-1", "cell": {"a": 8.201, "b": 10.302, "c": 10.768, "alpha": 109.15, "beta": 106.09, "gamma": 100.4}, "sites": [["C", "2i", 0.0312, 0.2948, 0.412], ["C", "2i", 0.0743, 0.8264, 0.8345], ["C", "2i", 0.1903, 0.8987, 0.3259], ["C", "2i", 0.2082, 0.6468, 0.232], ["C", "2i", 0.2172, 0.7774, 0.2194], ["C", "2i", 0.2166, 0.9464, 0.9599], ["C", "2i", 0.2217, 0.5335, 0.1273], ["C", "2i", 0.2455, 0.5565, 0.0136], ["C", "2i", 0.2454, 0.7905, 0.1007], ["C", "2i", 0.2627, 0.442, 0.9006], ["C", "2i", 0.2774, 0.0791, 0.9561], ["C", "2i", 0.2819, 0.0415, 0.5687], ["C", "2i", 0.2821, 0.9322, 0.0881], ["C", "2i", 0.3942, 0.1927, 0.078], ["C", "2i", 0.4419, 0.7133, 0.667], ["C", "2i", 0.4439, 0.1698, 0.2002], ["H", "2i", 0.0043, 0.7022, 0.5096], ["H", "2i", 0.0497, 0.3878, 0.4077], ["H", "2i", 0.1398, 0.2692, 0.4235], ["H", "2i", 0.1619, 0.0277, 0.5661], ["H", "2i", 0.193, 0.6358, 0.3108], ["H", "2i", 0.215, 0.4447, 0.1332], ["H", "2i", 0.2397, 0.0914, 0.872], ["H", "2i", 0.3218, 0.1288, 0.5572], ["H", "2i", 0.3575, 0.0479, 0.6578], ["H", "2i", 0.4382, 0.2823, 0.0777], ["O", "2i", 0.0551, 0.2436, 0.1597], ["O", "2i", 0.0893, 0.9645, 0.2973], ["O", "2i", 0.1067, 0.8113, 0.7175], ["O", "2i", 0.2888, 0.9208, 0.4557], ["N", "2i", 0.2592, 0.682, 0.9988], ["N", "2i", 0.2793, 0.3515, 0.815], ["N", "2i", 0.3536, 0.6203, 0.5625], ["N", "2i", 0.393, 0.0418, 0.2068]]}}, "measured": ["Measured at an unlisted temperature: a = 8.201 Å, b = 10.302 Å, c = 10.768 Å, α = 109.15°, β = 106.09° and γ = 100.40° (He et al., Acta Crystallographica E, 2009; COD 2221674). The relaxed volume is 8.8% smaller. In the measured cell, the relaxed fractional coordinates put every atom but H within 0.24 Å of its measured place, and every H within 0.43 Å. A measured place of H is often rough, above all where it was found with X-rays, which hardly see H and put it too near the atom that it is bonded to."], "notes_on_the_results": {"notes": ["DFT reaches this structure both by itself and after a learned potential has taken the relaxation's first steps. No distortion of lower symmetry was looked for, except any that an order of spins or orbitals brings, so the crystal may be unstable against one.", "Its volume ends 9% smaller than in the measured structure from which it began. The calculation leaves out thermal and zero-point expansion.", "The strongest bonds, judged by their lengths, form separate C₁₆H₁₀O₄N₄ groups, and the shortest contact between those is H–O at 2.20 Å. Between atoms other than H it is O–O at 2.91 Å.", "No moments survive from a start with parallel spins.", "The band gap is direct, at the zone-boundary point k = (0.5, 0, −0.5). The conduction bands are as low at the zone-boundary point k = (0.5, 0, 0), to within 0.01 eV. Here k is in the reciprocal axes of the conventional cell."]}, "run_times": {"relaxation_and_ground_state": ["The learned potential PET-MAD, first guess at the structure, which DFT may not use (68 atoms): 55 s on 4 vCPUs (AMD EPYC).", "r²SCAN+rVV10 single point, 2 runs (68 atoms, 18 k-points, spin-polarised): 29 to 34 s each on 16 vCPUs (Intel Xeon).", "r²SCAN+rVV10 relaxation, 4 runs (68 atoms): from 18 s (72 k-points, 2 steps) to 44 s (12 k-points, 15 steps) on 16 vCPUs, summing to 2.0 min.", "r²SCAN+rVV10 single point with band energies, 3 runs (68 atoms, 18 k-points): from 18 s (bands at 77 k-points) to 38 s (bands at 45 k-points) on 16 vCPUs, summing to 80 s.", "Together these used 74 vCPU-minutes."]}}